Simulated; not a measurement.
{"formula": "LiMn2F6", "space_group": "C2", "property": "electric field gradients and quadrupole couplings", "method": {"name": "r²SCAN+U (U = 1.7 eV on Mn)", "program": "dft", "known_error": "In our tests on 74 crystals, none a known magnet or with a U, 83 quadrupole couplings lay typically 10% from the measured ones, but small ones can be far off, and in four salts with nearly degenerate d orbitals Fe's Mössbauer splittings were mostly 1.6 to 3 times too large."}, "notes": ["The gradients are for atoms at rest. Vzz is the tensor's principal value of largest size. A coupling is the size of eQVzz/h, for the isotope's tabulated quadrupole moment Q (Stone, IAEA, INDC(NDS)-0833, 2021). A site's number counts its element's sites in the structure's order.", "The gradients are those of the magnetic state, whose order, uneven filling of the orbitals or slight distortion can give a site a gradient or an asymmetry that the structure's symmetry forbids. Where it makes a site's atoms differ, the largest is given. An NQR line leaves out the hyperfine field of that order, which would split it.", "The remaining notes are on the crystal's structure and ground state.", "In our tests on five chlorides and bromides, the gap in r²SCAN with a U was up to 1.5 eV too narrow. We have tested no fluoride, whose gap may be several eV too narrow.", "r²SCAN+U can choose the wrong magnetic order, or give one to a crystal that really has none."], "caution": "Some of these results are doubtful; see the notes after them.", "values": {"sites": {"Li": {"Vzz_1e21_V_per_m2": 0.144, "asymmetry": 0.15, "isotope": "7Li", "quadrupole_coupling_size_MHz": 0.139, "highest_NQR_line_MHz": 0.07}, "Mn1": {"Vzz_1e21_V_per_m2": 4.31, "asymmetry": 0.14, "Vzz_axis": "at 77° to its shortest bond (to F)", "isotope": "55Mn", "quadrupole_coupling_size_MHz": 34.4, "highest_NQR_line_MHz": 10.3}, "Mn2": {"Vzz_1e21_V_per_m2": -6.93, "asymmetry": 0.24, "Vzz_axis": "at 86° to its shortest bond (to F)", "isotope": "55Mn", "quadrupole_coupling_size_MHz": 55.3, "highest_NQR_line_MHz": 16.4}, "F1": {"Vzz_1e21_V_per_m2": 9.3, "asymmetry": 0.67}, "F2": {"Vzz_1e21_V_per_m2": 9.02, "asymmetry": 0.84}, "F3": {"Vzz_1e21_V_per_m2": -5.46, "asymmetry": 0.07}}}, "structure": {"cell": {"a": 5.553, "b": 8.82, "c": 4.418, "beta": 92.01}, "sites": [["Li", "2a", 0, 0, 0], ["Mn", "2b", 0, 0.3087, 0.5], ["Mn", "2b", 0, 0.657, 0.5], ["F", "4c", 0.137, 0.5018, 0.2725], ["F", "4c", 0.1455, 0.8091, 0.2731], ["F", "4c", 0.1694, 0.1504, 0.2458]], "relaxed_in": "r²SCAN+U (U = 1.7 eV on Mn)", "starting_structure": "a calculated one from the Materials Project"}, "ground_state": {"method": "r²SCAN+U", "program": "dft", "energy_above_hull_meV_per_atom": 73, "magnetic_order": "ferromagnetic", "kind_of_order_is_decided_in_this_method": false}, "notes_on_the_results": {"notes": ["By Löwdin's projections, Mn1's d orbitals hold 5.19 electrons, and dxy + dx²−y² − (dxz + dyz)/2 − dz² is +0.02, with z along the axis of Vzz; Mn2's d orbitals hold 4.88 electrons, and dxy + dx²−y² − (dxz + dyz)/2 − dz² is −0.52, with z along the axis of Vzz. These counts move charge from anions to cations, so they compare only between sites with like neighbours, and to about 0.03 electron. A positive imbalance makes Vzz more positive, but uneven p orbitals, which aren't counted, often outweigh it.", "Where the asymmetry is near 1, Vzz's sign and axis say little.", "The remaining notes are on the crystal's structure and ground state.", "Another structure of this formula, one from the Materials Project in space group P321, lies 65 meV per atom below the crystal.", "The magnetic order is undecided, since the lowest states are too close to rank with confidence.", "The gap depends on the order: in r²SCAN+U and on the same k-points, another state, with opposed spins and no net moment, has a gap that is 0.18 eV wider.", "The electrons with a U may settle in several states, and this is the lowest that a search found in this cell."]}, "run_times": {"this_property": ["r²SCAN+U single point with electric field gradients (9 atoms, 360 k-points, spin-polarised): 29 s on 16 vCPUs (Intel Xeon).", "r²SCAN+U single point (9 atoms, 360 k-points, spin-polarised): 26 s on 16 vCPUs (Intel Xeon).", "Together these used 15 vCPU-minutes."]}}